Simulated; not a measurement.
{"formula": "Sc4Pd3Ge", "space_group": "R-3m", "property": "plasma frequency and Fermi velocity", "method": {"name": "r²SCAN", "program": "The DFT code and BoltzTraP2 26.3.1", "known_error": "In our tests on 28 metals, its plasma frequencies missed the measured ones by 13% in the median and were mostly too high, most of all in the magnets Fe and FeSn, at 1.7 and 2.6 times the measured."}, "notes": ["BoltzTraP2 interpolated the bands from 1030 irreducible k-points. The sums over the Fermi surface are at 300 K, without spin–orbit coupling. The plasma frequency is Drude's, unscreened. All electrons are taken to have one mean free path λ, which isn't calculated. Correlations that make electrons heavier are left out."], "values": {"plasma_frequency_eV": 4.75, "rms_fermi_velocity_1e5_m_per_s": 4.96, "resistivity_times_mean_free_path_1e-16_ohm_m2": 11.3, "lowest_plasma_frequency_eV": 4.31, "highest_plasma_frequency_eV": 4.95, "resistivity_times_mean_free_path_along_best_axis_1e-16_ohm_m2": 10.4, "resistivity_times_mean_free_path_along_worst_axis_1e-16_ohm_m2": 13.7}, "structure": {"cell": {"a": 4.668, "c": 23.018}, "sites": [["Sc", "6c", 0, 0, 0.1235], ["Sc", "6c", 0, 0, 0.3739], ["Pd", "3a", 0, 0, 0], ["Pd", "6c", 0, 0, 0.2498], ["Ge", "3b", 0, 0, 0.5]], "relaxed_in": "r²SCAN", "starting_structure": "a calculated one from the Alexandria database"}, "ground_state": {"method": "r²SCAN", "program": "dft", "energy_above_hull_meV_per_atom": 42, "magnetic_order": "none"}, "notes_on_the_results": {"notes": ["The plasma frequency is 4.95 eV in the ab plane and 4.31 along c, with a root mean square of 4.75. On their own k-mesh, these sums have 0.64 states per eV and atom at the Fermi level.", "The resistivity times λ is 10.4 × 10⁻¹⁶ Ω m² in the ab plane and 13.7 along c, with a harmonic mean of 11.3."]}, "run_times": {"this_property": ["r²SCAN single point with band energies, 2 runs (8 atoms, 338 k-points): 10 s (bands at 58 k-points) and 25 s (bands at 144 k-points) on 4 vCPUs (AMD EPYC).", "r²SCAN single point with band energies, 5 runs (8 atoms, 338 k-points): from 14 s (bands at 396 k-points) to 18 s (bands at 1,030 k-points) on 16 vCPUs (AMD EPYC), summing to 78 s.", "BoltzTraP2, band interpolation and Boltzmann transport, 4 runs (8 atoms, 5 bands): from 4 s (58 irreducible k-points) to 10 s (1,030 irreducible k-points) on 4 vCPUs (AMD EPYC), summing to 24 s.", "Together these used 25 vCPU-minutes."]}}